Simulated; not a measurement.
{"formula": "Ag2GaAl", "space_group": "R3m", "property": "electric field gradients and quadrupole couplings", "method": {"name": "r²SCAN", "program": "dft", "known_error": "In our tests on 74 crystals, 83 quadrupole couplings of various elements lay typically 10% from the measured ones, and within 25% four times in five, though small ones can be far off."}, "notes": ["The gradients are for atoms at rest. Vzz is the tensor's principal value of largest size. A coupling is the size of eQVzz/h, for the isotope's tabulated quadrupole moment Q (Stone, IAEA, INDC(NDS)-0833, 2021). A site's number counts its element's sites in the structure's order."], "caution": "Some of these results are doubtful; see the notes after them.", "values": {"sites": {"Ag1": {"Vzz_1e21_V_per_m2": -0.74, "asymmetry": 0.16}, "Ag2": {"Vzz_1e21_V_per_m2": -0.22, "asymmetry": 0.57}, "Ga": {"Vzz_1e21_V_per_m2": -4.01, "asymmetry": 0.06, "isotope": "69Ga", "quadrupole_coupling_size_MHz": 16.6, "highest_NQR_line_MHz": 8.3}, "Al": {"Vzz_1e21_V_per_m2": -1.1, "asymmetry": 0.04, "Vzz_axis": "along c", "isotope": "27Al", "quadrupole_coupling_size_MHz": 3.91, "highest_NQR_line_MHz": 1.17}}}, "structure": {"cell": {"a": 2.945, "c": 26.734}, "sites": [["Ag", "3a", 0, 0, 0], ["Ag", "3a", 0, 0, 0.1624], ["Ga", "3a", 0, 0, 0.5812], ["Al", "3a", 0, 0, 0.4145]], "relaxed_in": "r²SCAN", "starting_structure": "a calculated one from the Alexandria database"}, "ground_state": {"method": "r²SCAN", "program": "dft", "energy_above_hull_meV_per_atom": 57, "magnetic_order": "none"}, "notes_on_the_results": {"notes": ["By Löwdin's projections, Al's p orbital along the axis of Vzz holds 0.97 electrons, and the two across it 0.74 each on average. These counts move charge from anions to cations, so they compare only between sites with like neighbours, and to about 0.03 electron. In our tests such counts followed large changes of a gradient, but not always those of about 10%.", "At Ag1, Ag2 and Ga, a coarser mesh of k-points may change the gradient by up to a quarter, or by 0.04 × 10²¹ V/m² where it is small.", "The remaining notes are on the crystal's structure and ground state.", "The crystal's relaxation began in space group Cm with 4 atoms in the primitive cell, and ended within 0.03 Å of the higher symmetry of space group R3m.", "Another structure of this formula, one from Alexandria in space group Pmm2, lies 19 meV per atom below the crystal."]}, "run_times": {"this_property": ["r²SCAN single point with electric field gradients, 2 runs (4 atoms): 35 s (6,272 k-points) and 75 s (15,488 k-points) on 16 vCPUs (Intel Xeon).", "r²SCAN single point (4 atoms, 3,174 k-points): 35 s on 16 vCPUs (Intel Xeon).", "Together these used 39 vCPU-minutes."]}}